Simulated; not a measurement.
{"formula": "ErNiGa4", "space_group": "Cmcm", "property": "Bader charges", "method": {"name": "r²SCAN, with Bader's analysis of the density", "program": "our DFT code", "known_error": "In our tests on ten compounds of lanthanides with 4f in the core, our DFT code's charge on the lanthanide was 0.03 to 0.08 e higher than VASP's, and no other element's differed by more."}, "notes": ["Sites are numbered by element in the order of the structure's list, and are given only where an element's atoms differ by 0.05 e or more.", "A Bader charge is not an oxidation state: in a salt it's usually smaller, and in an alloy it also counts how the atoms share the space.", "Our own script averages the atoms' charges, and gives any maximum of the density on a bond between two like atoms of a non-metal or metalloid to those atoms.", "Electrons between the atoms, as in an electride, count as an atom's unless the density has a maximum there.", "The remaining notes are on the crystal's structure and ground state.", "Er is calculated as trivalent, with its 4f electrons held in the core, so their moment and levels are left out. Its PAW file is pslibrary's, regenerated with an added f projector that was set by agreement with VASP."], "values": {"mean_charges_e": {"Er": 1.54, "Ni": -0.77, "Ga": -0.19}, "charges_of_unlike_sites_e": {"Ga1": -0.37, "Ga2": -0.21, "Ga3": -0.1}, "mean_basin_volumes_Å3": {"Er": 15.9, "Ni": 14.4, "Ga": 17.2}}, "structure": {"cell": {"a": 4.036, "b": 15.022, "c": 6.534}, "sites": [["Er", "4c", 0, 0.3795, 0.25], ["Ni", "4c", 0, 0.7246, 0.25], ["Ga", "4a", 0, 0, 0], ["Ga", "4c", 0, 0.5701, 0.25], ["Ga", "8f", 0, 0.1852, 0.0518]], "relaxed_in": "r²SCAN", "starting_structure": "a calculated one from the Materials Project"}, "ground_state": {"method": "r²SCAN", "program": "our DFT code", "energy_above_hull_meV_per_atom": 7, "magnetic_order_without_4f_moments": "none"}, "run_times": {"this_property": ["Our DFT code, r²SCAN single point with Bader charges (12 atoms, 480 k-points): 26 s on 16 vCPUs (AMD EPYC)."]}}